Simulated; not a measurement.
{"formula": "Sr2LuWO6", "space_group": "C2/m", "property": "refractive index and optical absorption", "method": {"name": "r²SCAN+U by independent particles, moved to HSE06's gap, without excitons, local fields, phonons or spin–orbit coupling", "program": "dft", "known_error": "We have no test on magnets, and in our tests on 54 other crystals with direct gaps over 1.2 eV, it missed the refractive index measured below the gap by 3% on average."}, "notes": ["In a magnet one shift for all transitions is crude, and those within an ion's own shell, which colour many such crystals, are missing. If p, d or f levels of W form a band edge, spin–orbit coupling mixes them, which can brighten a weak or forbidden transition, though not one that parity forbids, and can shrink the spread between polarisations.", "Spin–orbit coupling, which is left out, may change the gap and this spectrum.", "r²SCAN puts lutetium's filled 4f level too high, so it may form the valence top here or mix into it, where a real crystal's doesn't.", "The onsets share the error of HSE06's gap. In our one test on a magnet of a 4d or 5d metal HSE06's gap was about 2 eV wider than the measured one, and in 44 magnetic insulators of 3d metals it missed by 0.7 eV on average.", "The remaining notes are on the crystal's structure and ground state.", "The gap in r²SCAN+U may be too narrow, but a U on Mo or W can also open a gap in a crystal that is really a metal.", "The magnetic orders were compared without spin–orbit coupling, which is strong on W, and can change which is lowest.", "r²SCAN+U can choose the wrong magnetic order, or give one to a crystal that really has none.", "A U can give moments to a compound with one d electron that really has none, as it does the metal SrVO₃, and VO₂, whose ions really pair."], "caution": "Some of these results are doubtful; see the notes after them.", "values": {"refractive_index_at_long_wavelengths": 2.13, "electronic_permittivity": 4.55, "refractive_index_at_589_nm": 2.22, "refractive_index_at_589_nm_by_polarisation": {"at 14° from a": 2.19, "at 17° from b": 2.22, "nearly perpendicular to the ab plane": 2.24}, "birefringence_at_long_wavelengths": 0.034, "birefringence_at_589_nm": 0.055, "abbe_number": null, "onset_of_direct_absorption_at_1_per_μm_eV": 2.82, "onset_above_band_gap_eV": 1.6, "onset_of_direct_absorption_at_10_per_μm_eV": 2.89, "direct_absorption_at_589_nm_per_μm": 0.27, "efficiency_of_an_ideal_solar_cell_0.5_μm_thick_by_direct_absorption_percent": 7.4}, "structure": {"cell": {"a": 9.905, "b": 5.827, "c": 5.848, "beta": 125.82}, "sites": [["Sr", "4i", 0.2484, 0, 0.7349], ["Lu", "2a", 0, 0, 0], ["W", "2d", 0, 0.5, 0.5], ["O", "4i", 0.2686, 0, 0.1885], ["O", "8j", 0.0449, 0.2587, 0.3054]], "relaxed_in": "r²SCAN+U (U = 3 eV on W)", "starting_structure": "a calculated one, made by putting other elements into a structure from the Materials Project or the Crystallography Open Database and relaxing it with the learned potential PET-OMat"}, "ground_state": {"method": "r²SCAN+U", "program": "dft", "energy_above_hull_meV_per_atom": 2, "magnetic_order": "antiferromagnetic"}, "notes_on_the_results": {"notes": ["Every transition is moved down by 0.06 eV, which makes the least direct gap 1.29 eV, as in HSE06. The band gap in HSE06 is 1.22 eV, and without phonons nothing is absorbed between the two.", "The transition across r²SCAN+U's least direct gap is forbidden or nearly so: its Kane energy 2|p|²/m is under 0.01 eV. The first transition at that point whose mean Kane energy is 1 eV or more lies 2.81 eV higher.", "Direct absorption that is under 1 per μm, but can still matter in a thick piece, begins at the least direct gap of 1.29 eV.", "Some polarisation reaches 1 per μm at 2.38 eV, and each has done so by 3.56 eV. But they don't all reach it at once until 3.80 eV.", "Up to 8 eV, the mean ε₂, smoothed by 0.1 eV, has peaks of 1.5 at 3.0 eV and 4.2 at 5.4 eV.", "Light of 589 nm lies above the direct gap, so the index there is the real part of a complex one, which we haven't tested and which can change fast with the wavelength. The mean index rises by 0.0971 from 656 to 486 nm, for an Abbe number of 12.6, which doesn't count, since the crystal absorbs at or near those wavelengths.", "Sunlight (AM1.5G) offers 39.0 mA/cm² above the band gap of 1.22 eV, of which a film 500 nm thick on a mirror, with no reflection at its front, absorbs 9.1 by direct transitions. With only the radiative loss of a perfect absorber with that gap, a film's efficiency would be 7.4%.", "HSE06 can hold up moments and open a false gap in a compound of a 4d or 5d metal that is really a metal, as many ruthenates and molybdates are.", "The remaining notes are on the crystal's structure and ground state.", "The lowest calculated mixture of competing phases rests on the fitted energy of W, with which that metal's compounds are usually off by 0.1 eV for each of its atoms, and seldom by over 0.3. Alloys and other metal-rich compounds of W are left out in r²SCAN+U, and one of them might lower the mixture."]}, "run_times": {"this_property": ["HSE06 single point with band energies, 2 runs (20 atoms, 24 k-points, bands at 5 k-points, spin-polarised): 2.3 to 2.6 min each on 16 vCPUs (Intel Xeon).", "PBEsol+U single point, 2 runs (20 atoms, 8 k-points, spin-polarised): 6 to 13 s each on 4 vCPUs.", "PBEsol+U search for the lowest filling of the orbitals (20 atoms, 8 k-points, spin-polarised, light settings): 39 s on 4 vCPUs (Intel Xeon).", "r²SCAN+U single point with independent-particle optics (20 atoms, 175 k-points, 195 bands, k·p interpolation between the k-points, spin-polarised): 3.5 min on 16 vCPUs (Intel Xeon).", "r²SCAN+U single point with independent-particle optics (20 atoms, 175 k-points, 1 k-point for the optics, 66 empty bands, spin-polarised): 2.2 min on 16 vCPUs (Intel Xeon).", "Together these used 2.9 vCPU-hours."]}}